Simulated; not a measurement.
{"formula": "SrCaMg2", "space_group": "P4/mmm", "property": "electric field gradients and quadrupole couplings", "method": {"name": "r²SCAN", "program": "dft", "known_error": "In our tests on 74 crystals, 83 quadrupole couplings of various elements lay typically 10% from the measured ones, and within 25% four times in five, though small ones can be far off."}, "notes": ["The gradients are for atoms at rest. Vzz is the tensor's principal value of largest size. A coupling is the size of eQVzz/h, for the isotope's tabulated quadrupole moment Q (Stone, IAEA, INDC(NDS)-0833, 2021)."], "caution": "Some of these results are doubtful; see the notes after them.", "structure": {"cell": {"a": 4.091, "c": 8.158}, "sites": [["Sr", "1a", 0, 0, 0], ["Ca", "1b", 0, 0, 0.5], ["Mg", "2h", 0.5, 0.5, 0.2732]], "relaxed_in": "r²SCAN", "starting_structure": "a calculated one from the Alexandria database"}, "values": {"sites": {"Sr": {"Vzz_1e21_V_per_m2": -1.18, "asymmetry": 0.03, "isotope": "87Sr", "quadrupole_coupling_size_MHz": 8.73, "highest_NQR_line_MHz": 1.46}, "Ca": {"Vzz_1e21_V_per_m2": 0.57, "asymmetry": 0.01, "isotope": "43Ca", "quadrupole_coupling_size_MHz": 0.558, "highest_NQR_line_MHz": 0.12}, "Mg": {"Vzz_1e21_V_per_m2": -0.08, "asymmetry": 0.03, "Vzz_axis": "along c (towards a neighbouring Mg)", "isotope": "25Mg", "quadrupole_coupling_size_MHz": 0.388, "highest_NQR_line_MHz": 0.116}}}, "ground_state": {"method": "r²SCAN", "program": "dft", "energy_above_hull_meV_per_atom": 38, "magnetic_order": "none"}, "notes_on_the_results": {"notes": ["At Sr and Ca, a coarser mesh of k-points may change the gradient by up to a quarter, or by 0.04 × 10²¹ V/m² where it is small.", "The remaining notes are on the crystal's structure and ground state.", "The crystal's relaxation began in space group Pmmm with 4 atoms in the primitive cell, and ended within 0.03 Å of the higher symmetry of space group P4/mmm."]}, "run_times": {"this_property": ["r²SCAN single point with electric field gradients, 2 runs (4 atoms): 7 s (2,744 k-points) and 21 s (7,600 k-points) on 16 vCPUs (AMD EPYC)."]}}